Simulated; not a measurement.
{"formula": "La2Br5", "space_group": "P2_1/m", "property": "band gap", "method": {"name": "HSE06, without phonons or spin–orbit coupling", "program": "dft", "known_error": "We have no test on such magnets, and in our tests on 44 magnetic insulators of 3d metals HSE06 missed the measured gap by 0.7 eV on average."}, "notes": ["Whether the gap is direct is judged in the zone of the magnetic cell, which is twice as large as the crystal's primitive cell and folds its bands.", "The remaining notes are on the crystal's structure and ground state.", "r²SCAN+rVV10 can choose the wrong magnetic order, or give one to a crystal that really has none."], "caution": "The crystal's structure or ground state is in some doubt; see the notes after the results.", "structure": {"cell": {"a": 7.822, "b": 4.267, "c": 13.434, "beta": 91.58}, "sites": [["La", "2e", 0.0703, 0.25, 0.3373], ["La", "2e", 0.5731, 0.25, 0.8404], ["Br", "2e", 0.1518, 0.25, 0.5685], ["Br", "2e", 0.3073, 0.25, 0.0104], ["Br", "2e", 0.6526, 0.25, 0.6194], ["Br", "2e", 0.6747, 0.25, 0.2308], ["Br", "2e", 0.9573, 0.25, 0.825]], "relaxed_in": "r²SCAN+rVV10", "starting_structure": "a measured one from the Crystallography Open Database"}, "values": {"band_gap_eV": 1.01, "gap_type": "indirect", "least_direct_gap_eV": 1.17, "sizes_of_the_largest_moments_within_atomic_spheres_μB": {"La": 0.18}}, "ground_state": {"method": "r²SCAN+rVV10", "program": "dft", "energy_above_hull_meV_per_atom": 0, "band_gap_eV": 0.71, "magnetic_order": "antiferromagnetic", "kind_of_order_is_decided_in_this_method": false}, "notes_on_the_results": {"notes": ["The remaining notes are on the crystal's structure and ground state.", "The magnetic order is undecided, since the lowest states are too close to rank with confidence.", "The gap depends on the order: in r²SCAN+rVV10 and on the same k-points, another state, with a net moment of 1.0 μB per formula unit, has a gap that is 0.21 eV narrower."]}, "run_times": {"this_property": ["HSE06 single point with band energies (28 atoms, 15 k-points, bands at 9 k-points, spin-polarised): 87 s on 32 vCPUs (AMD EPYC)."]}}